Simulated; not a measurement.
{"formula": "TiCl4", "space_group": "P2_1/c", "property": "relaxed structure and ground state", "method": {"name": "PBE", "program": "VASP 6.6.1", "in_general": "The crystal is relaxed with density functional theory in VASP, a plane-wave PAW code, using PBE, a GGA functional, with spin. DFT starts from a learned potential's guess (PET-MAD or PET-OMat) where that lies near the starting structure, and from the starting structure too where the guess goes far. A few collinear magnetic orders are tried wherever a moment survives, and the relaxation keeps the starting symmetry unless such an order lowers it. All this is at 0 K, for perfectly ordered crystals, without zero-point energy, spin–orbit coupling, a Hubbard U or long-range dispersion forces. VASP gives the energies, forces and stresses, and our own optimiser moves the atoms and the cell, with the stress corrected for the finite cutoff."}, "caution": "Some of these results are doubtful; see the notes after them.", "values": {"volume_Å3_per_atom": 41.49, "density_g_per_cm3": 1.52, "formation_energy_eV_per_atom": -1.651, "band_gap_eV": 3.49, "least_direct_gap_eV": 3.51, "magnetic_order": "none"}, "structure": {"cell": {"a": 10.91, "b": 7.153, "c": 10.89, "beta": 102.47}, "sites": [["Ti", "4e", 0.2486, 0.0706, 0.3547], ["Cl", "4e", 0.0864, 0.0693, 0.1971], ["Cl", "4e", 0.2002, 0.5708, 0.0155], ["Cl", "4e", 0.3035, 0.1415, 0.9057], ["Cl", "4e", 0.4045, 0.5753, 0.8003]], "relaxed_in": "PBE", "starting_structure": "a measured one from the Crystallography Open Database", "before_relaxation": {"space_group": "P2_1/c", "cell": {"a": 9.67, "b": 6.474, "c": 9.682, "beta": 102.17}, "sites": [["Ti", "4e", 0.2491, 0.0767, 0.3667], ["Cl", "4e", 0.0686, 0.0749, 0.1911], ["Cl", "4e", 0.1932, 0.5797, 0.0447], ["Cl", "4e", 0.3102, 0.1077, 0.9235], ["Cl", "4e", 0.4228, 0.5833, 0.8043]]}}, "measured": ["Measured at 150 K: a = 9.670 Å, b = 6.474 Å, c = 9.682 Å and β = 102.17° (Dawson et al., Acta Crystallographica E, 2002; COD 2201249). The relaxed volume is 40.0% larger. In the measured cell, the relaxed fractional coordinates put the farthest atom 0.31 Å from its measured place."], "notes_on_the_results": {"notes": ["Relaxed TiCl₄: space group P2_1/c, 20 atoms in the primitive cell, 41.49 Å³ per atom, 1.52 g/cm³", "Neighbours: Ti has 4 Cl at 2.18 Å [TiCl₄ tetrahedron]. Cl1 has 1 Ti at 2.18 Å. Cl2 has 1 Ti at 2.18 Å. Cl3 has 1 Ti at 2.18 Å. Cl4 has 1 Ti at 2.18 Å.", "The strongest bonds, judged by their lengths, form separate TiCl₄ groups, and the shortest contact between those is Cl–Cl at 4.24 Å.", "Formation energy: −1.651 eV per atom, from hcp Ti (space group P6_3/mmc) and Cl₂ molecules.", "Magnetism: no moments survive from a start with parallel spins.", "Band gap (PBE): 3.49 eV, indirect, from the zone-boundary point k = (0.5, 0, 0) to the zone-boundary point k = (0, 0.5, 0.5). The least direct gap is 3.51 eV, at a point near k = (0, 0.42, 0). Here k is in the reciprocal axes of the conventional cell."], "on_the_method": {"caveats": ["Its layers, chains or molecules are all but unbound in this functional, so its volume probably depends on where the relaxation stopped."]}}, "run_times": {"this_calculation": ["VASP, PBE single point (20 atoms, 12 k-points, spin-polarised, light settings): 68 s on 32 vCPUs (Intel Xeon).", "The learned potential PET-OMat, finite-difference Hessian to precondition DFT's relaxation, 3 runs (20 atoms): 11 to 12 s each on 4 vCPUs (AMD EPYC), summing to 34 s.", "VASP, PBE relaxation, 3 runs (20 atoms): from 2.7 min (8 k-points, 2 steps) to 7.4 min (32 k-points, 5 steps) on 32 vCPUs, summing to 17 min.", "VASP, PBE single point with band energies (20 atoms, 12 k-points, bands at 131 k-points): 7.7 min on 32 vCPUs (AMD EPYC).", "Together these used 14 vCPU-hours."]}}